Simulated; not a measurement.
{"formula": "Ti2Rh3Pd3", "space_group": "Pmmm", "property": "relaxed structure and formation energy", "method": {"name": "r²SCAN", "program": "dft", "known_error": "On alloys and other crystals with few anions or none in our tests, it missed measured formation enthalpies by 0.05 eV per atom and volumes by 1.5% on average. Its competing phases and elements may have used any of our builds. Put on one zero, their energies agreed within 0.13 meV per atom in nine of ten, but about one magnetic run in fifty ended in another state."}, "notes": ["A learned potential took the relaxation's first steps, and DFT finished it. No distortion of lower symmetry was looked for, except any that an order of spins or orbitals brings, so the crystal may be unstable against one.", "The hull is built from a list of measured and predicted phases of these elements, in the same method. Most of those were relaxed by a learned potential and then loosely by DFT, which in a few left the potential's cell as it was.", "In our tests the cohesive energies of 22 transition metals missed by 0.4 eV per atom on average, and a compound carries its elements' errors in proportion.", "The states at the Fermi level are averaged over about 0.1 eV.", "A label such as Rh1 counts that element's sites, in the structure's order.", "The formation energy is relative to ω-Ti (lower in r²SCAN than its usual form), fcc Rh and fcc Pd (ferromagnetic in r²SCAN, unlike the real metal; the moments lower that metal by about 10 meV per Pd atom).", "Our list of phases has no other structure of this formula, so none was compared.", "This is the lowest state found from 11 collinear starts."], "structure": {"cell": {"a": 3.859, "b": 3.915, "c": 7.582}, "sites": [["Ti", "2q", 0, 0, 0.2438], ["Rh", "1b", 0.5, 0, 0], ["Rh", "1d", 0.5, 0, 0.5], ["Rh", "1e", 0, 0.5, 0], ["Pd", "1g", 0, 0.5, 0.5], ["Pd", "2t", 0.5, 0.5, 0.2488]], "relaxed_in": "r²SCAN", "before_relaxation": {"source": "a calculated one from the Alexandria database", "space_group": "Pmmm", "cell": {"a": 3.886, "b": 3.938, "c": 7.673}, "sites": [["Ti", "2q", 0, 0, 0.2447], ["Rh", "1b", 0.5, 0, 0], ["Rh", "1d", 0.5, 0, 0.5], ["Rh", "1e", 0, 0.5, 0], ["Pd", "1g", 0, 0.5, 0.5], ["Pd", "2t", 0.5, 0.5, 0.249]]}}, "values": {"formation_energy_eV_per_atom": -0.623, "energy_above_hull_meV_per_atom": 42, "cohesive_energy_eV_per_atom": 5.37, "band_gap_eV": 0.0, "states_at_fermi_level_per_eV_per_atom": 0.9, "unenhanced_sommerfeld_coefficient_mJ_per_K2_per_mol_of_atoms": 2.13, "density_g_per_cm3": 10.49, "volume_Å3_per_atom": 14.32, "magnetic_order": "none", "dimensions_of_bonding": 3, "is_polar": false, "nearest_neighbours_Å": {"Ti–Rh": 2.67, "Rh–Pd": 2.7, "Pd–Pd": 2.71}, "neighbours": {"Ti": "6 Rh (2 at 2.67, 2 at 2.69 and 2 at 2.74 Å) and 6 Pd (4 at 2.75 and 2 at 2.76 Å) [cuboctahedron]", "Rh1": "4 Ti at 2.67 Å, 4 Pd at 2.72 Å and 4 Rh at 2.75 Å [cuboctahedron]", "Rh2": "8 Pd (4 at 2.73 and 4 at 2.75 Å) and 4 Ti at 2.74 Å [cuboctahedron]", "Rh3": "4 Ti at 2.69 Å, 4 Pd at 2.70 Å and 4 Rh at 2.75 Å [cuboctahedron]", "Pd1": "4 Pd at 2.71 Å, 4 Rh at 2.75 Å and 4 Ti at 2.76 Å [cuboctahedron]", "Pd2": "6 Rh (2 at 2.70, 2 at 2.72 and 2 at 2.73 Å), 2 Pd at 2.71 Å and 4 Ti at 2.75 Å [cuboctahedron]"}, "shortest_distances_of_other_pairs_Å": {"Ti–Ti": 3.7}, "lowest_mixture_of_other_formulas": [{"formula": "TiPd3", "space_group": "P6_3/mmc", "share_of_atoms": 0.5, "formation_energy_eV_per_atom": -0.658, "structure_is_from": "the Materials Project"}, {"formula": "TiRh3", "space_group": "Pm-3m", "share_of_atoms": 0.5, "formation_energy_eV_per_atom": -0.671, "structure_is_from": "the Materials Project"}], "energy_above_that_mixture_meV_per_atom": 42}, "run_times": {"relaxation_and_ground_state": ["The learned potential PET-MAD, first guess at the structure, which DFT may not use (8 atoms): 9 s on 4 vCPUs (AMD EPYC).", "r²SCAN single point, 20 runs (8 atoms): from 9 s (294 k-points, light settings) to 47 s (294 k-points, spin-polarised, light settings) on 4 vCPUs (AMD EPYC), summing to 7.7 min.", "r²SCAN single point, 6 runs (spin-polarised): from 14 s (16 atoms, 150 k-points, light settings) to 22 s (8 atoms, 800 k-points) on 16 vCPUs (AMD EPYC), summing to 1.9 min.", "r²SCAN relaxation, 2 runs (8 atoms): 9 s (336 k-points, 5 steps) and 11 s (800 k-points, 4 steps) on 16 vCPUs (AMD EPYC).", "r²SCAN single point with band energies (8 atoms, 392 k-points, bands at 304 k-points): 8 s on 16 vCPUs (AMD EPYC).", "Together these used 70 vCPU-minutes."]}}